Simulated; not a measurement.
{"subject": "wurtzite CdS with Br on 2.78% of the S sites (5.5×10²⁰ cm⁻³)", "series": ["Dopants on 2.78% of the S sites of wurtzite CdS (5.5×10²⁰ cm⁻³)", "Br on S in wurtzite CdS"], "host": {"name": "wurtzite CdS", "space_group": "P6_3mc", "conventional_vectors_ang": {"a": [2.072, 3.588, 0.0], "b": [2.072, -3.588, 0.0], "c": [0.0, 0.0, -6.736]}, "about": "Its lattice was relaxed beforehand in our DFT code, with r²SCAN+rVV10.", "conduction_edge_at": "Γ", "valence_edge_at": "Γ"}, "cell": {"about": "One neutral dopant in a periodic cell with the undoped lattice, so the dopants form an ordered array, all of them substitutional, with no pairs, clusters or compensating defects. It doesn't show whether so much can be dissolved, or how much of it would be active in a real sample. In particular, one neutral dopant can't form a negative DX centre by taking another's electron.", "formula": "Cd36S35Br", "nearest_dopants_apart_ang": 12.4, "vectors_ang": [[6.215, 10.765, 0.0], [-6.215, 10.765, 0.0], [0.0, 0.0, 13.472]]}, "structure": {"method": "r²SCAN in VASP 6.6.1 (our patched build), on a k-mesh of 3×3×3, through Γ, with our own optimiser. PBEsol first relaxed 6 starts with no symmetry in a cell of 72 atoms: the dopant on its site, with its neighbours moved out or in, with a bond broken in either of two ways, and shaken. r²SCAN then relaxed the lowest few there, each with the symmetry that it nearly had, and the best once more with no symmetry and a bond stretched. A form with less symmetry is taken only if it's lower by about 0.03 eV. In r²SCAN, a dopant whose valence differs from the replaced atom's began with a moment, and unless one is given lost it, or was lower without it. A hybrid's own relaxation, which wasn't run, might trap a carrier that this leaves free.", "site": "S site, beside 4 Cd", "point_group": "3m", "keeps_the_site's_symmetry": true, "dopant's_move_ang": 0.01, "bonds_ang": ["Cd 2.826", "Cd 2.826", "Cd 2.826", "Cd 2.855"], "the_replaced_atom's_bonds_ang": ["Cd 2.532", "Cd 2.532", "Cd 2.532", "Cd 2.538"], "atoms_near_the_dopant_ang": ["Br 0.000 0.000 0.000", "Cd 0.000 2.663 0.944", "Cd 2.307 -1.332 0.944", "Cd -2.307 -1.332 0.944", "Cd 0.000 0.000 -2.855", "S 0.000 2.429 -3.367", "S 2.104 -1.215 -3.367", "S -2.104 -1.215 -3.367", "S -2.101 3.588 -0.009", "S 2.057 -3.614 -0.009", "S 2.101 3.588 -0.009", "S 4.158 0.026 -0.009", "S -2.057 -3.614 -0.009", "S -4.158 0.026 -0.009", "S 0.000 2.396 3.421", "S 2.075 -1.198 3.421", "S -2.075 -1.198 3.421"]}, "lattice_strain": {"method": "r²SCAN in VASP 6.6.1 (our patched build): the doped cell's stress, less the undoped cell's and corrected for the plane waves' cutoff and the forces left on its atoms, over the host's stiffness. This is the strain that would free the cell, to first order, averaged over the dopant's orientations. It includes the free carriers' own effect. The bands below are at the undoped lattice, and the gap's further change is the undoped host's under this strain, in r²SCAN.", "known_error": "Against measured lattices, for 17 dopants in Si, Ge, diamond, GaAs, GaSb and two oxides, the median error in the strain over the dopants' density was 0.25 Å³, or 9%, with every sign right, which passed our check. In those oxides, Nb's in SrTiO₃ was 1% too large, and Sn's in In₂O₃ 37% too small. It has no layered host.", "mean_linear_strain_percent": 0.37, "by_axis_percent": {"across c": 0.312, "along c": 0.487}, "linear_strain_over_the_dopants'_density_ang3": 6.68, "gap's_further_change_eV": -0.031}, "bands": {"method": "Each method is a self-consistent run in VASP 6.6.1 (our patched build) on the structure above, with a Gaussian smearing of 0.08 eV and no spin–orbit coupling. Our own script unfolds its orbitals by projecting them on the host's Bloch states. A doped cell's band edge is where most of the weight of the host's edge state has gone, so the dopant's own states may lie in the gap beyond it. Where the dopant splits degenerate states, an edge or valley is the mean of those that fold onto one k-point of the cell. Changes are from the same cell with no dopant, and an edge's own shift is against the mean potential at the cores of the host's atoms beyond the dopant's neighbours. A share on an atom is that of the weight within all the atoms' spheres. Carriers count as free where over half of their orbital (or 35%, if that gives a whole number of them) lies on the host's few states nearest the edge, or nearly all on its nearest dozen, and the edge itself holds some. Two filled orbitals that share one such state evenly count as one. The plane waves reach 330 eV, with the PAW files Br_GW, Cd_GW and S_GW. The undoped host's Fermi surface for that many carriers comes from fine k-meshes of its primitive cell, in the same method, at 0 K, and gives the rigid bands' values. The unfolded band's shift and slope at one pair of k-points then give the values with the dopant, and those with the same carriers in a uniform background in its place. Those points lie away from the array's Bragg planes, on HSE06's surface for the nearest of 0.5, 1, 2 or 3 carriers in the cell. An ordered array also slows an orbital just by mixing in the host's states that it folds nearby, as a random alloy wouldn't. So the slope is divided by that which the same mixture of up to 14 of the nearest would have in the rigid bands. The Fermi level and the edges keep the array's repulsion between those states, except among nearly level ones, whose mean is taken. The optical mass is ne²/ε₀ωp², with ωp unscreened, so a measured plasma edge lies lower by about √ε∞. It has no enhancement by phonons. None of these functionals has the carriers' dynamical screening, which narrows a real doped crystal's gap, and only the hybrid has part of their exchange. The absorption edge is the lowest vertical transition that the carriers don't block, whether or not it's allowed, with no excitons or band tails. The band that holds no carriers is taken to shift as its edge does. The array folds host states near the conduction edge onto each other, and the dopant's self-consistent potential mixes them. The scattering potential is the root-mean-square matrix element between those that first become nearly level, about 0.85 eV from the edge and 0.47 Å⁻¹ apart, times the cell's volume. Where a second band is nearly level at the same wavevector, the mean includes the element with it too, which may be zero by symmetry. In the Born approximation the rate of scattering between them goes as its square. It isn't a mobility, and says nothing of scattering between other states. It's left out where the dopant mixes them strongly with further levels.", "known_error": "The masses missed our check against measured plasma energies: for 10 pairs of host and dopant, HSE06's median error was 32%, and the meta-GGAs' 19 to 34%. In HSE06, Mo in In₂O₃ got no mass, and counts as a miss. P in Ge was within 1%, Sn in In₂O₃ about 10% too light, C in GaAs 45% too heavy, and Nb in SrTiO₃ 65% too light. Two labs' masses for Al in ZnO themselves differ by a factor of 1.8. The rise of the absorption edge, or of the Fermi level over the valence edge, missed our check: for 10 donors in oxides and GaN, HSE06's was always above the measured one, by a median of 0.24 eV, or 82%, and the meta-GGAs' by 0.23 to 0.29 eV. It had the right order in 39 of the 41 pairs of one lab's samples that differ by over 0.05 eV. The gap's narrowing by carriers missed our check: for Si in β-Ga₂O₃ and Zn in GaAs, HSE06 gave only about 12% of that inferred from measurements, and the meta-GGAs about 5%. In our tests on F in ZnO and Al in Si, a cutoff of 620 eV with finer grids moved the meta-GGAs' change of gap, Fermi level and mass by at most 1%. For Al in 54 atoms of Si, a finer k-mesh moved HSE06's by 3%, 1% and under 1%. The array's shape matters. For 147 dopants in two shapes of cell, scaled to one concentration, r²SCAN's change of gap differed by a median of 0.012 eV (28% of it), and for one in ten by over 0.04 eV, or more than its own size. Between two shapes of cell, for 120 donors and acceptors in r²SCAN, the dopant's effect on the Fermi level differed by a median of 0.006 eV (2% of its depth), and for one in ten by over 0.04 eV (9%). Its effect on the mass differed by under 4% of the mass for nine in ten.", "HSE06, a screened hybrid": {"k_mesh": "2×2×2, shifted off Γ", "spin": "It was run without spin.", "outcome": "Each dopant gives 1 free electron to the host's conduction band, or 5.5×10²⁰ cm⁻³.", "undoped_gap_eV": 2.215, "gap_change_eV": -0.071, "conduction_edge": {"shift_eV": -0.101, "weight_kept_percent": 100, "on_the_dopant_percent": 0.8}, "valence_edge": {"shift_eV": -0.03, "weight_kept_percent": 95, "on_the_dopant_percent": 0.4}, "free_electrons": {"with_the_dopant": {"fermi_level_above_the_conduction_edge_eV": 0.962, "fermi_level_above_the_valence_edge_eV": 3.106, "absorption_edge's_rise_eV": 1.039, "optical_mass_in_electron_masses": 0.355, "unscreened_plasma_energy_eV": 1.47}, "undoped_in_a_uniform_background": {"gap_change_eV": -0.07, "fermi_level_above_the_conduction_edge_eV": 0.972, "absorption_edge's_rise_eV": 1.05, "optical_mass_in_electron_masses": 0.353, "unscreened_plasma_energy_eV": 1.47}, "undoped_with_rigid_bands": {"fermi_level_above_the_conduction_edge_eV": 0.954, "absorption_edge's_rise_eV": 1.102, "optical_mass_in_electron_masses": 0.358, "optical_mass_by_axis": {"across c": 0.369, "along c": 0.337}, "unscreened_plasma_energy_eV": 1.46, "states_at_the_fermi_level_per_eV_cm3": 1.2e+21}}, "band_at_the_fermi_surface": {"slope_over_the_undoped_band's": 1.01, "with_only_the_seven_nearest_put_down_to_the_array": 1.01, "with_the_array's_own_slowing": 1.0, "weight_kept_percent": 99, "on_the_dopant_percent": 1.2, "mostly_in_its_shell": "s", "on_the_replaced_atom_when_undoped_percent": 1.5}, "scattering_potential_for_electrons_eV_ang3": 55.0}, "r²SCAN, a meta-GGA": {"k_mesh": "4×4×4, shifted off Γ", "spin": "It was run without spin.", "outcome": "Each dopant gives 1 free electron to the host's conduction band, or 5.5×10²⁰ cm⁻³.", "undoped_gap_eV": 1.659, "gap_change_eV": -0.021, "conduction_edge": {"shift_eV": -0.047, "weight_kept_percent": 100, "on_the_dopant_percent": 0.8}, "valence_edge": {"shift_eV": -0.026, "weight_kept_percent": 95, "on_the_dopant_percent": 0.4}, "free_electrons": {"with_the_dopant": {"fermi_level_above_the_conduction_edge_eV": 0.94, "fermi_level_above_the_valence_edge_eV": 2.577, "absorption_edge's_rise_eV": 1.059, "optical_mass_in_electron_masses": 0.377, "unscreened_plasma_energy_eV": 1.43}, "undoped_in_a_uniform_background": {"gap_change_eV": -0.016, "fermi_level_above_the_conduction_edge_eV": 0.95, "absorption_edge's_rise_eV": 1.074, "optical_mass_in_electron_masses": 0.374, "unscreened_plasma_energy_eV": 1.43}, "undoped_with_rigid_bands": {"fermi_level_above_the_conduction_edge_eV": 0.946, "absorption_edge's_rise_eV": 1.086, "optical_mass_in_electron_masses": 0.375, "optical_mass_by_axis": {"across c": 0.386, "along c": 0.353}, "unscreened_plasma_energy_eV": 1.43, "states_at_the_fermi_level_per_eV_cm3": 1.3e+21}, "rigid_bands'_change_with_spin_orbit_coupling": {"fermi_level's_depth_eV": 0.0, "optical_mass_percent": 0}}, "band_at_the_fermi_surface": {"slope_over_the_undoped_band's": 0.99, "with_only_the_seven_nearest_put_down_to_the_array": 0.99, "with_the_array's_own_slowing": 0.99, "weight_kept_percent": 99, "on_the_dopant_percent": 1.2, "mostly_in_its_shell": "s", "on_the_replaced_atom_when_undoped_percent": 1.5}, "scattering_potential_for_electrons_eV_ang3": 47.0}, "TASK, a meta-GGA made for band gaps": {"k_mesh": "4×4×4, shifted off Γ", "spin": "It was run without spin.", "outcome": "Each dopant gives 1 free electron to the host's conduction band, or 5.5×10²⁰ cm⁻³.", "undoped_gap_eV": 2.785, "gap_change_eV": -0.054, "conduction_edge": {"shift_eV": -0.076, "weight_kept_percent": 99, "on_the_dopant_percent": 0.7}, "valence_edge": {"shift_eV": -0.022, "weight_kept_percent": 95, "on_the_dopant_percent": 0.3}, "free_electrons": {"with_the_dopant": {"fermi_level_above_the_conduction_edge_eV": 0.818, "fermi_level_above_the_valence_edge_eV": 3.549, "absorption_edge's_rise_eV": 0.905, "optical_mass_in_electron_masses": 0.397, "unscreened_plasma_energy_eV": 1.39}, "undoped_in_a_uniform_background": {"gap_change_eV": -0.049, "fermi_level_above_the_conduction_edge_eV": 0.829, "absorption_edge's_rise_eV": 0.922, "optical_mass_in_electron_masses": 0.393, "unscreened_plasma_energy_eV": 1.4}, "undoped_with_rigid_bands": {"fermi_level_above_the_conduction_edge_eV": 0.822, "absorption_edge's_rise_eV": 0.963, "optical_mass_in_electron_masses": 0.395, "optical_mass_by_axis": {"across c": 0.412, "along c": 0.365}, "unscreened_plasma_energy_eV": 1.39, "states_at_the_fermi_level_per_eV_cm3": 1.3e+21}}, "band_at_the_fermi_surface": {"slope_over_the_undoped_band's": 1.0, "with_only_the_seven_nearest_put_down_to_the_array": 0.99, "with_the_array's_own_slowing": 0.99, "weight_kept_percent": 98, "on_the_dopant_percent": 1.1, "mostly_in_its_shell": "s", "on_the_replaced_atom_when_undoped_percent": 1.3}, "scattering_potential_for_electrons_eV_ang3": 70.0}, "LAK, a meta-GGA made for gaps and bonding": {"k_mesh": "4×4×4, shifted off Γ", "spin": "It was run without spin.", "outcome": "Each dopant gives 1 free electron to the host's conduction band, or 5.5×10²⁰ cm⁻³.", "undoped_gap_eV": 2.002, "gap_change_eV": -0.014, "conduction_edge": {"shift_eV": -0.041, "weight_kept_percent": 99, "on_the_dopant_percent": 0.8}, "valence_edge": {"shift_eV": -0.027, "weight_kept_percent": 95, "on_the_dopant_percent": 0.3}, "free_electrons": {"with_the_dopant": {"fermi_level_above_the_conduction_edge_eV": 0.878, "fermi_level_above_the_valence_edge_eV": 2.866, "absorption_edge's_rise_eV": 0.999, "optical_mass_in_electron_masses": 0.384, "unscreened_plasma_energy_eV": 1.41}, "undoped_in_a_uniform_background": {"gap_change_eV": 0.0, "fermi_level_above_the_conduction_edge_eV": 0.887, "absorption_edge's_rise_eV": 1.022, "optical_mass_in_electron_masses": 0.382, "unscreened_plasma_energy_eV": 1.42}, "undoped_with_rigid_bands": {"fermi_level_above_the_conduction_edge_eV": 0.887, "absorption_edge's_rise_eV": 1.022, "optical_mass_in_electron_masses": 0.382, "optical_mass_by_axis": {"across c": 0.392, "along c": 0.363}, "unscreened_plasma_energy_eV": 1.42, "states_at_the_fermi_level_per_eV_cm3": 1.3e+21}}, "band_at_the_fermi_surface": {"slope_over_the_undoped_band's": 0.99, "with_only_the_seven_nearest_put_down_to_the_array": 0.99, "with_the_array's_own_slowing": 0.99, "weight_kept_percent": 99, "on_the_dopant_percent": 1.3, "mostly_in_its_shell": "s", "on_the_replaced_atom_when_undoped_percent": 1.4}, "scattering_potential_for_electrons_eV_ang3": 61.0}, "agreement": "The methods agree on the number of free carriers. At the undoped lattice the gap narrows in HSE06, r²SCAN, TASK and LAK. Against the rigid bands', the optical mass changes by no more than 8% in HSE06, r²SCAN, TASK and LAK."}, "run_times": ["PBEsol relaxation of a doped cell in VASP, 6 runs (72 atoms): 417 to 1,465 s each on 8 vCPUs (AMD EPYC, Intel Xeon).", "r²SCAN relaxation of a doped cell in VASP, 2 runs (72 atoms): 1,551 to 3,495 s each on 32 vCPUs (AMD EPYC, Intel Xeon).", "r²SCAN bands of the doped cell in VASP (72 atoms): 978 s on 32 vCPUs (AMD EPYC).", "r²SCAN stress of the doped cell in VASP (72 atoms): 1,410 s on 32 vCPUs (Intel Xeon).", "r²SCAN stress of the undoped cell in VASP (72 atoms): 1,086 s on 32 vCPUs (AMD EPYC).", "r²SCAN bands of the undoped cell in VASP (72 atoms): 857 s on 32 vCPUs (Intel Xeon).", "r²SCAN bands of the undoped cell with carriers in a uniform background in VASP (72 atoms): 802 s on 32 vCPUs (AMD EPYC).", "TASK bands of the doped cell in VASP (72 atoms): 1,177 s on 32 vCPUs (AMD EPYC).", "TASK bands of the undoped cell in VASP (72 atoms): 837 s on 32 vCPUs (AMD EPYC).", "TASK bands of the undoped cell with carriers in a uniform background in VASP (72 atoms): 1,280 s on 32 vCPUs (AMD EPYC).", "LAK bands of the doped cell in VASP (72 atoms): 964 s on 32 vCPUs (Intel Xeon).", "LAK bands of the undoped cell in VASP (72 atoms): 1,139 s on 32 vCPUs (AMD EPYC).", "LAK bands of the undoped cell with carriers in a uniform background in VASP (72 atoms): 815 s on 32 vCPUs (Intel Xeon).", "HSE06 bands of the doped cell in VASP (72 atoms): 11,373 s on 32 vCPUs (AMD EPYC).", "HSE06 bands of the undoped cell in VASP (72 atoms): 9,607 s on 32 vCPUs (AMD EPYC).", "HSE06 bands of the undoped cell with carriers in a uniform background in VASP (72 atoms): 9,843 s on 32 vCPUs (AMD EPYC)."]}